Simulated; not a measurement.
{"formula": "SbI3", "space_group": "R-3", "property": "point defect", "of": {"defect": "Mg on Sb's site"}, "method": {"name": "HSE06 supercell at one k-point, with the atoms held where r²SCAN+rVV10 left them after a search in PBEsol, and corrected for its size", "program": "VASP 6.6.1, with our DFT code for the band gap and the permittivities, and pydefect 0.10.1 for the correction"}, "notes": ["Charges from +1 to −1 were calculated, in a supercell of 48 atoms whose images lie 13.3 Å apart. There, at one mean-value k-point, away from Γ, VASP relaxed eight defect structures with PBEsol, and then, with r²SCAN+rVV10, the best at each charge that the defect held. A relaxation stops, often at its first step in the second functional, once it is predicted to gain under 4 meV more in the first or 8 meV in the second, and that gain is counted. One that runs out of steps may have up to 50 meV left. The size correction (after Kumagai and Oba) uses a static permittivity of 7 to 22 by axis.", "Only the nearest neighbours are listed, so longer bonds may be left out.", "The remaining notes are on the crystal's structure and ground state.", "The gap of a halide in r²SCAN+rVV10 is typically 25 to 35% too narrow, by our tests.", "With spin–orbit coupling a gap in r²SCAN+rVV10 is usually too narrow, so it needn't be nearer the real one than the gap without."], "caution": "Some of these results are doubtful; see the notes after them.", "structure": {"cell": {"a": 7.424, "c": 20.703}, "sites": [["Sb", "6c", 0, 0, 0.1683], ["I", "18f", 0.0058, 0.3366, 0.919]], "relaxed_in": "r²SCAN+rVV10", "starting_structure": "a measured one from the Crystallography Open Database"}, "values": {"host_band_gap_eV": 2.61, "stable_charges": [0, -1], "further_charges_may_be_stable": true, "transition_levels": [{"charges": "0/-1", "above_valence_band_eV": null, "below_conduction_band_eV": null}]}, "ground_state": {"method": "r²SCAN+rVV10", "program": "our DFT code", "energy_above_hull_meV_per_atom": 0, "magnetic_order": "none"}, "notes_on_the_results": {"notes": ["VASP then ran HSE06 on two of the defect's structures and on the perfect cell, with the atoms held. Those are the states that were stable in r²SCAN or might become so, and the hybrid hasn't tested any other charge. The valence-band top is the perfect cell's highest level, moved by r²SCAN's step from its k-point to the true top, and the gap of 2.6 eV is HSE06's by our DFT code. These values leave out spin–orbit coupling, which narrows the ground state's gap by 0.41 eV.", "As the Fermi level rises through the gap, the defect's charge goes from 0 to −1. (0/−1) isn't settled: at a charge of 0, the search for a trapped hole found only one that has at most a quarter of its orbital on any one atom, and whose depth this method can't give. Such a carrier can still be a small polaron that one atom shares with its neighbours. By r²SCAN or r²SCAN+rVV10, with the self-interaction taken out, most that we examined had over two thirds of their orbital on seven atoms. It isn't known whether the defect can turn positive.", "Counting from the valence-band top, the study from r²SCAN+rVV10's energies, in the same gap, has (0/−1) not settled.", "At a charge of −1, it has 6 I at 2.89 to 2.97 Å, where Sb had 6 I at 3.00 to 3.07 Å.", "In HSE06 some of the charge is in a band at a charge of 0, so that state is left out.", "These further numbers aren't settled. A state at a charge of 0 isn't counted, since some of the charge is in a band. If it is counted, then by HSE06's own states, at 0 and −1, (0/−1) lies 0.13 eV above the valence-band top. The energy of a hole in a wide orbital depends on the cell. At its one k-point, the perfect crystal's highest filled level lies 0.08 eV below the valence-band top, and the hole gains up to 0.07 eV by exchange with itself.", "HSE06 often makes so wide a gap too narrow, by a few tenths of an eV or, in the widest, by over 2 eV, so levels may lie further from one edge or both than is given, and one just inside the true gap may be missed."], "on_the_method": {"known_error": "Only two deep acceptors' levels were checked, which were 0.06 and 0.13 eV deeper than measured."}}, "run_times": {"this_property": ["Our DFT code, r²SCAN single point, 2 runs (8 atoms): 9 s (3×3×3 k-mesh) and 13 s (5×5×5 k-mesh) on 4 vCPUs (AMD EPYC).", "Our DFT code, r²SCAN single point with band energies, 3 runs (8 atoms, 3×3×3 k-mesh): from 11 s (bands at 15 k-points) to 17 s (bands at 51 k-points) on 4 vCPUs (AMD EPYC), summing to 43 s.", "Our DFT code, HSE06 single point with band energies (8 atoms, 3×3×3 k-mesh, bands at 6 k-points): 50 s on 16 vCPUs (AMD EPYC).", "Our DFT code, r²SCAN single point with band energies (8 atoms, 4×4×4 k-mesh, bands at 4 k-points): 12 s on 4 vCPUs (AMD EPYC).", "Our DFT code, r²SCAN DFPT Γ-point phonons, permittivity and Born charges with their ground state (8 atoms, 4×4×4 k-mesh, further k-points of its own for the field's response): 23 s on 16 vCPUs (AMD EPYC).", "pydefect, finite-size charge corrections, 15 runs: 2 to 3 s each on 4 vCPUs, summing to 32 s.", "Its runs, timed or not, include those on the perfect crystal, and the semilocal search for the defect's structures."]}}